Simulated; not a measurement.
{"formula": "Rb2SnBr6", "space_group": "Fm-3m", "property": "formation and cohesive energy", "units": {"formation energy": "eV per atom", "cohesive energy": "eV per atom"}, "notes": ["These energies are for 0 K, without zero-point motion, and without spin–orbit coupling unless their method names it.", "The starting structure is a calculated one from the Materials Project, with 9 atoms in the primitive cell.", "A method without structure_from relaxed the crystal itself. Its time sums all of its runs on this crystal, with any search of magnetic orders. A method with structure_from starts from that ground state, whose runs its time leaves out, and so does one with relaxed_again_from, which then relaxes the crystal by its own method. Runs on elements and free atoms, which many crystals share, are mostly left out too. Machines differ, so like runs' times can differ severalfold. K-points are counted before symmetry."], "calculated": {"the local density approximation": [{"method": "LDA", "program": "our DFT code", "notes": ["Its PAW files were made for PBE, and in tests two programs' LDA formation energies typically differed by 0.01 eV per atom, and by 0.02 in oxides."], "values": {"formation energy": -1.207}, "vCPU_hours": 0.034, "longest_run": "Our DFT code, LDA single point (9 atoms, 3×3×3 k-mesh, spin-polarised): 6 s on 4 vCPUs (AMD EPYC)"}], "GGAs": [{"method": "AM05", "program": "VASP 6.6.1", "values": {"formation energy": -1.195}}, {"method": "BLYP", "program": "our DFT code", "values": {"formation energy": -1.211}, "vCPU_hours": 0.038, "longest_run": "Our DFT code, BLYP relaxation (9 atoms, 3×3×3 k-mesh, 6 steps): 9 s on 4 vCPUs (AMD EPYC)"}, {"method": "PBE", "program": "VASP 6.6.1", "values": {"formation energy": -1.216}}, {"method": "PBE", "program": "our DFT code", "values": {"formation energy": -1.217}, "vCPU_hours": 0.033, "longest_run": "Our DFT code, PBE relaxation (9 atoms, 3×3×3 k-mesh, 5 steps): 7 s on 4 vCPUs (AMD EPYC)"}, {"method": "PBEsol", "program": "our DFT code", "values": {"formation energy": -1.208}, "vCPU_hours": 0.036, "longest_run": "Our DFT code, PBEsol single point with band energies (9 atoms, 3×3×3 k-mesh, bands at 2 k-points): 9 s on 4 vCPUs (AMD EPYC)"}, {"method": "PBEsol", "program": "VASP 6.6.1", "values": {"formation energy": -1.207}}, {"method": "revPBE", "program": "our DFT code", "values": {"formation energy": -1.207}, "vCPU_hours": 0.036, "longest_run": "Our DFT code, revPBE relaxation (9 atoms, 3×3×3 k-mesh, 6 steps): 7 s on 4 vCPUs (AMD EPYC)"}, {"method": "RPBE", "program": "our DFT code", "values": {"formation energy": -1.208}, "vCPU_hours": 0.039, "longest_run": "Our DFT code, RPBE relaxation (9 atoms, 3×3×3 k-mesh, 6 steps): 9 s on 4 vCPUs (AMD EPYC)"}], "GGAs with dispersion forces": [{"method": "BEEF-vdW", "program": "VASP 6.6.1", "values": {"formation energy": -1.265}}, {"method": "optB86b-vdW", "program": "VASP 6.6.1", "values": {"formation energy": -1.253}}, {"method": "optB88-vdW", "program": "VASP 6.6.1", "values": {"formation energy": -1.268}}, {"method": "PBE+D3", "program": "our DFT code", "values": {"formation energy": -1.245}, "vCPU_hours": 0.028, "longest_run": "Our DFT code, PBE+D3 relaxation (9 atoms, 3×3×3 k-mesh, 5 steps): 6 s on 4 vCPUs (AMD EPYC)"}, {"method": "rev-vdW-DF2", "program": "VASP 6.6.1", "values": {"formation energy": -1.239}}, {"method": "revPBE+D3", "program": "our DFT code", "values": {"formation energy": -1.266}, "vCPU_hours": 0.027, "longest_run": "Our DFT code, revPBE+D3 relaxation (9 atoms, 3×3×3 k-mesh, 4 steps): 7 s on 4 vCPUs (AMD EPYC)"}, {"method": "rVV10", "program": "VASP 6.6.1", "values": {"formation energy": -1.212}}, {"method": "vdW-DF-cx", "program": "VASP 6.6.1", "values": {"formation energy": -1.245}}, {"method": "vdW-DF2", "program": "VASP 6.6.1", "values": {"formation energy": -1.241}}, {"method": "vdW-DF3-opt2", "program": "VASP 6.6.1", "values": {"formation energy": -1.233}}], "meta-GGAs": [{"method": "LAK", "program": "VASP 6.6.1", "values": {"formation energy": -1.369}}, {"method": "MS2", "program": "VASP 6.6.1", "values": {"formation energy": -1.282}}, {"method": "r²SCAN", "program": "our DFT code", "values": {"formation energy": -1.396, "cohesive energy": 2.81}, "vCPU_hours": 0.05, "longest_run": "Our DFT code, r²SCAN single point (9 atoms, 3×3×3 k-mesh, spin-polarised): 16 s on 4 vCPUs (Intel Xeon)"}, {"method": "r²SCAN", "program": "VASP 6.6.1", "values": {"formation energy": -1.398, "cohesive energy": 2.8}}, {"method": "r²SCAN", "program": "ABINIT 10.8.3", "values": {"formation energy": -1.396}}, {"method": "r²SCAN+D3", "program": "our DFT code", "values": {"formation energy": -1.407}, "vCPU_hours": 0.038, "longest_run": "Our DFT code, r²SCAN+D3 relaxation (9 atoms, 3×3×3 k-mesh, 5 steps): 9 s on 4 vCPUs (AMD EPYC)"}, {"method": "r²SCAN+D4", "program": "our DFT code", "values": {"formation energy": -1.389}, "vCPU_hours": 0.032, "longest_run": "Our DFT code, r²SCAN+D4 relaxation (9 atoms, 3×3×3 k-mesh, 5 steps): 9 s on 4 vCPUs (AMD EPYC)"}, {"method": "r²SCAN+rVV10", "program": "our DFT code", "values": {"formation energy": -1.399, "cohesive energy": 2.96}, "vCPU_hours": 0.048, "longest_run": "Our DFT code, r²SCAN+rVV10 single point with band energies (9 atoms, 3×3×3 k-mesh, bands at 2 k-points): 14 s on 4 vCPUs (AMD EPYC 7R43)"}, {"method": "r²SCAN+rVV10, corrected for spin–orbit coupling", "program": "our DFT code", "structure_from": "r²SCAN+rVV10", "spin_orbit_shift_from": {"formation energy": "r²SCAN+rVV10+SOC in our DFT code"}, "values": {"formation energy": -1.395}, "vCPU_hours": 0.0089, "longest_run": "Our DFT code, r²SCAN+rVV10+SOC single point with band energies (9 atoms, 3×3×3 k-mesh, bands at 6 k-points): 8 s on 4 vCPUs (Intel Xeon 6975P-C)"}, {"method": "r²SCAN, corrected for spin–orbit coupling", "program": "our DFT code", "structure_from": "r²SCAN", "spin_orbit_shift_from": {"formation energy": "r²SCAN+SOC in our DFT code"}, "values": {"formation energy": -1.392}, "vCPU_hours": 0.017, "longest_run": "Our DFT code, r²SCAN+SOC single point with band energies (9 atoms, 3×3×3 k-mesh, bands at 6 k-points): 15 s on 4 vCPUs (Intel Xeon Platinum 8488C)"}], "hybrid functionals": [{"method": "B3LYP", "program": "our DFT code", "values": {"formation energy": -1.317}, "vCPU_hours": 0.19, "longest_run": "Our DFT code, B3LYP relaxation (9 atoms, 16 k-points, 5 steps): 20 s on 16 vCPUs (AMD EPYC)"}, {"method": "HSE06", "program": "our DFT code", "values": {"formation energy": -1.325}, "vCPU_hours": 0.22, "longest_run": "Our DFT code, HSE06 relaxation (9 atoms, 16 k-points, 4 steps): 19 s on 16 vCPUs (Intel Xeon)"}, {"method": "HSE06", "program": "VASP 6.6.1", "values": {"formation energy": -1.327}}, {"method": "HSE06+D3", "program": "our DFT code", "values": {"formation energy": -1.379}, "vCPU_hours": 0.19, "longest_run": "Our DFT code, HSE06+D3 relaxation (9 atoms, 16 k-points, 5 steps): 23 s on 16 vCPUs (Intel Xeon)"}, {"method": "HSEsol", "program": "our DFT code", "values": {"formation energy": -1.331}, "vCPU_hours": 0.42, "longest_run": "Our DFT code, HSEsol relaxation (9 atoms, 16 k-points, 4 steps): 60 s on 16 vCPUs (Intel Xeon)"}, {"method": "PBE0", "program": "our DFT code", "values": {"formation energy": -1.335}, "vCPU_hours": 0.18, "longest_run": "Our DFT code, PBE0 relaxation (9 atoms, 16 k-points, 4 steps): 21 s on 16 vCPUs (Intel Xeon)"}, {"method": "r²SCAN0", "program": "our DFT code", "values": {"formation energy": -1.442}, "vCPU_hours": 0.17, "longest_run": "Our DFT code, r²SCAN0 relaxation (9 atoms, 16 k-points, 4 steps): 18 s on 16 vCPUs (AMD EPYC)"}, {"method": "r²SCANh", "program": "our DFT code", "values": {"formation energy": -1.418}, "vCPU_hours": 0.17, "longest_run": "Our DFT code, r²SCANh relaxation (9 atoms, 16 k-points, 4 steps): 17 s on 16 vCPUs (Intel Xeon)"}, {"method": "HSE06, corrected for spin–orbit coupling", "program": "our DFT code", "structure_from": "HSE06", "spin_orbit_shift_from": {"formation energy": "r²SCAN+SOC in our DFT code"}, "values": {"formation energy": -1.322}, "vCPU_hours": 0.13, "longest_run": "Our DFT code, HSE06+SOC single point (9 atoms, 16 k-points): 26 s on 16 vCPUs (AMD EPYC)"}]}, "without_a_value": [{"methods": ["SCAN in VASP"], "why": "Our set-up doesn't run it."}, {"methods": ["revTPSS in VASP"], "why": "Our set-up doesn't run it."}, {"methods": ["r²SCAN-L in VASP"], "why": "Our set-up doesn't run it."}, {"methods": ["OFR2 in VASP"], "why": "Our set-up doesn't run it."}]}